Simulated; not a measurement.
{"formula": "Ga2SnTe", "space_group": "I-42d", "property": "surface energy and band edges", "of": {"face": "(1 0 1)", "terminations": ["Ga, with Te at 0.69 Å beneath it as cut", "Te, with Ga at 0.79 Å beneath it as cut"]}, "method": {"name": "r²SCAN+rVV10 on a slab, with HSE06 for the band edges that are marked so", "program": "dft", "known_error": "We haven't tested such a face's values against measurement."}, "notes": ["The surface stress is rough: in our test on one face of a metal, it went from 0.8 to 1.9 N/m with the mesh and the thickness.", "The cut breaks 7.0 Ga–Te (2.74 Å) and 2.3 Ga–Sn (2.61 Å) bonds per nm², for the two new faces together.", "The slab's two sides differ, so its energy and stress are their means, and any pair of numbers is in the order of the terminations.", "The slab is bare and stoichiometric. A learned potential (PET-OMat) chose its cut and starting positions, from which r²SCAN+rVV10 relaxed it, with its middle held. A reconstruction may have been missed.", "The remaining notes are on the crystal's structure and ground state.", "The ground state's two gaps alone don't show whether spin–orbit coupling has inverted the bands.", "With spin–orbit coupling a gap in r²SCAN+rVV10 is usually too narrow, unless the bands are inverted, so it needn't be nearer the real one than the gap without."], "caution": "Some of these results are doubtful; see the notes after them.", "structure": {"cell": {"a": 6.16, "c": 12.425}, "sites": [["Ga", "8d", 0.2319, 0.25, 0.125], ["Sn", "4a", 0, 0, 0], ["Te", "4b", 0, 0, 0.5]], "relaxed_in": "r²SCAN+rVV10", "starting_structure": "a calculated one from the Alexandria database", "slab": {"atoms": 32, "thickness_A": 22.1, "surface_cell": {"a": 6.16, "b": 7.59, "gamma": 114.0}}}, "values": {"mean_surface_energy_J_per_m2": 0.72, "ionisation_energy_eV": null, "electron_affinity_eV": null, "mean_tensile_surface_stress_averaged_over_directions_N_per_m": 1.1, "outer_atoms_move_out_from_slab_middle_A": [{"Ga": -0.82}, {"Te": -0.22}]}, "ground_state": {"method": "r²SCAN+rVV10", "program": "dft", "energy_above_hull_meV_per_atom": 41, "magnetic_order": "none"}, "notes_on_the_results": {"notes": ["Those differ slightly, which adds to the error of any difference between the runs, and can by itself fail a check.", "Once relaxed, the slab seems to have an electric field inside, which tilts its levels from one face to the other. So its levels are unreliable, and aren't given as values.", "Relaxing moves Ga atoms by up to 1.7 Å, so the values are of a face that has rearranged, and may no longer end as it was cut.", "The slab has no gap, because its faces have states of their own or charge passes between them. Moments or a larger reconstruction could open a gap and lower the energy.", "The values leave out spin–orbit coupling, which takes the crystal's gap from 0.38 to 0.21 eV, and can move both band edges. If it inverts the bands, the real face may have states that cross the gap.", "Another cut of this face gives 0.67 J/m².", "The remaining notes are on the crystal's structure and ground state.", "In r²SCAN+rVV10, a gap as narrow as this crystal's is often half the real one, or less."]}, "run_times": {"this_property": ["The learned potential PET-OMat, first guess at the structure, which DFT may not use (8 atoms): 7 s on 4 vCPUs (Intel Xeon).", "The learned potential PET-OMat, screening and relaxations of candidate slabs, 3 runs (at most 128 atoms): from 47 s (1 face) to 5.2 min (13 faces) on 16 vCPUs (AMD EPYC), summing to 7.2 min.", "r²SCAN+rVV10 relaxation in a fixed cell, 2 runs (24 atoms, cell with vacuum): 2.2 min (9 k-points, 5 steps) and 3.2 min (16 k-points, 7 steps) on 4 vCPUs (Intel Xeon).", "r²SCAN+rVV10 relaxation in a fixed cell, 2 runs (cell with vacuum): 5 s (40 atoms, 9 k-points, 6 steps) and 6 s (48 atoms, 6 k-points, 7 steps) on one H100 GPU.", "r²SCAN+rVV10 relaxation in a fixed cell (48 atoms, 15 k-points, cell with vacuum, 5 steps): 71 s on 16 vCPUs (AMD EPYC 9R45).", "r²SCAN+rVV10 single point, 7 runs: from 10 s (8 atoms, 128 k-points) to 2.6 min (16 atoms, 525 k-points) on 4 vCPUs, summing to 7.6 min.", "r²SCAN+rVV10 single point (48 atoms, 35 k-points, cell with vacuum): 2.4 min on 16 vCPUs (AMD EPYC).", "r²SCAN+rVV10 single point with band energies, 3 runs (cell with vacuum): from 66 s (32 atoms, 25 k-points, bands at 16 k-points) to 3.2 min (64 atoms, 15 k-points, bands at 14 k-points) on 16 vCPUs (Intel Xeon), summing to 6.1 min.", "HSE06 single point with band energies (8 atoms, 75 k-points, bands at 2 k-points): 25 s on 16 vCPUs (AMD EPYC).", "r²SCAN+rVV10 single point with band energies (8 atoms, 75 k-points, bands at 1 k-point): 9 s on 4 vCPUs (Intel Xeon Platinum 8488C).", "HSE06 single point (24 atoms, 9 k-points, cell with vacuum): 5.3 min on 16 vCPUs (AMD EPYC).", "r²SCAN+rVV10 relaxation in a fixed cell, 7 runs (cell with vacuum): from 59 s (24 atoms, 30 k-points, 4 steps) to 2.5 min (80 atoms, 15 k-points, 6 steps) on 16 vCPUs, summing to 13 min.", "r²SCAN+rVV10 single point, 16 runs: from 17 s (24 atoms, 12 k-points, cell with vacuum) to 8.2 min (80 atoms, 35 k-points, cell with vacuum) on 16 vCPUs (Intel Xeon), summing to 35 min.", "r²SCAN+rVV10 single point, 3 runs: from 49 s (8 atoms, 140 k-points) to 73 s (16 atoms, 105 k-points) on 4 vCPUs (Intel Xeon), summing to 2.9 min.", "HSE06 single point, 4 runs (cell with vacuum): from 64 s (24 atoms, 9 k-points) to 14 min (48 atoms, 6 k-points) on 16 vCPUs (Intel Xeon), summing to 28 min.", "Together these used 27 vCPU-hours and 12 s of an H100.", "These runs were for 6 cuts of its faces together."]}}